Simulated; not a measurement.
{"formula": "AuCl3", "space_group": "P2_1/c", "property": "effective masses", "method": {"name": "r²SCAN+rVV10 without spin–orbit coupling or phonons, as the bare bands' conductivity masses, averaged over each edge's carriers at 300 K", "program": "The DFT code and BoltzTraP2 26.3.1"}, "notes": ["A carrier's mass is the harmonic mean over directions.", "The distance to the next band is the least at one k-point, among the states within 0.1 eV of the edge.", "Spin–orbit coupling on its heavy atoms can change the masses markedly.", "Coordinates of k are in the reciprocal axes of the conventional cell."], "caution": "Some of these results are doubtful; see the notes after them.", "structure": {"cell": {"a": 6.447, "b": 10.945, "c": 6.273, "beta": 112.12}, "sites": [["Au", "4e", 0.0301, 0.0881, 0.239], ["Cl", "4e", 0.2112, 0.661, 0.1058], ["Cl", "4e", 0.2645, 0.0042, 0.0661], ["Cl", "4e", 0.3222, 0.1709, 0.53]], "relaxed_in": "r²SCAN+rVV10", "starting_structure": "a measured one from the Crystallography Open Database"}, "values": {"electron_mass_mₑ": 2.7, "electron_masses_by_direction_mₑ": {"at 7° from a": 1.3, "at 7° from the normal to the ab plane": 4.9, "along b": 7.3}, "electron_density_of_states_mass_mₑ": 4.8, "effective_density_of_conduction_states_at_300_K_per_cm3": 2.6e+20, "conduction_bottom_at": "near k = (0.42, 0, −0.56)", "distance_to_the_next_conduction_band_eV": 0.0, "hole_mass_mₑ": 3.4, "hole_masses_by_direction_mₑ": {"along b": 2.6, "at 3° from [101]": 2.8, "at 5° from [10−1]": 7.6}, "hole_density_of_states_mass_mₑ": 7.7, "effective_density_of_valence_states_at_300_K_per_cm3": 5.4e+20, "valence_top_at": "zone-boundary point k = (0.5, 0, 0)", "distance_to_the_next_valence_band_eV": 0.0}, "ground_state": {"method": "r²SCAN+rVV10", "program": "dft", "energy_above_hull_meV_per_atom": 0, "magnetic_order": "none"}, "notes_on_the_results": {"notes": ["Two bands meet at the valence top, to within 5 meV.", "HSE06 puts the valence top at Γ, so the holes' masses may differ from these.", "The gap of these bands, 1.40 eV, is well under HSE06's with spin–orbit coupling, 2.40, so their edges may be other states than the real ones, or have other shapes.", "The remaining notes are on the crystal's structure and ground state.", "In our tests on crystals of molecules, so narrow a gap in r²SCAN+rVV10 was typically 25 to 40% narrower than HSE06's."], "on_the_method": {"known_error": "We have no test on crystals of molecules or on bands as narrow as its holes', whose masses depend strongly on the functional, and whose real carriers often hop as small polarons."}}, "run_times": {"this_property": ["r²SCAN+rVV10 single point with band energies, 6 runs (16 atoms, 32 k-points): from 12 s (bands at 50 k-points) to 28 s (bands at 320 k-points) on 16 vCPUs (AMD EPYC), summing to 2.0 min.", "r²SCAN+rVV10 single point with band energies (16 atoms, 32 k-points, bands at 1 k-point): 17 s on 4 vCPUs (AMD EPYC).", "BoltzTraP2, band interpolation and Boltzmann transport (16 atoms, 14 bands, 642 irreducible k-points): 25 s on 4 vCPUs (AMD EPYC).", "Together these used 35 vCPU-minutes."]}}